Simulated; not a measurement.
{"formula": "CuAlSe2", "space_group": "P-4m2", "property": "relaxed structure and formation energy", "method": {"name": "r²SCAN+rVV10", "program": "dft", "known_error": "On layered crystals in our tests, it missed measured formation enthalpies by 0.08 eV per atom and volumes by 1.9% on average. Its competing phases and elements may have used any of our builds. Put on one zero, their energies agreed within 0.13 meV per atom in nine of ten, but about one magnetic run in fifty ended in another state."}, "notes": ["A learned potential took the relaxation's first steps, and DFT finished it. No distortion of lower symmetry was looked for, except any that an order of spins or orbitals brings, so the crystal may be unstable against one.", "The hull is built from a list of measured and predicted phases of these elements, in the same method. Most of those were relaxed by a learned potential and then loosely by DFT, which in a few left the potential's cell as it was.", "In our tests the cohesive energies of 22 transition metals missed by 0.4 eV per atom on average, and a compound carries its elements' errors in proportion.", "The formation energy is relative to fcc Cu, fcc Al and trigonal Se.", "r²SCAN+rVV10 puts Cu's and Ag's filled d levels too high, so such a compound's gap is typically 0.6 to 1.1 eV too narrow, and can close."], "structure": {"cell": {"a": 3.868, "c": 5.691}, "sites": [["Cu", "1a", 0, 0, 0], ["Al", "1b", 0.5, 0.5, 0], ["Se", "2g", 0, 0.5, 0.2667]], "relaxed_in": "r²SCAN+rVV10", "before_relaxation": {"source": "a calculated one from the Alexandria database", "space_group": "P-4m2", "cell": {"a": 3.894, "c": 6.516}, "sites": [["Cu", "1a", 0, 0, 0], ["Al", "1b", 0.5, 0.5, 0], ["Se", "2g", 0, 0.5, 0.2372]]}}, "values": {"formation_energy_eV_per_atom": -0.637, "energy_above_hull_meV_per_atom": 100, "cohesive_energy_eV_per_atom": 3.96, "band_gap_eV": 1.53, "gap_is_direct": true, "least_direct_gap_eV": 1.53, "density_g_per_cm3": 4.85, "volume_Å3_per_atom": 21.29, "magnetic_order": "none", "dimensions_of_bonding": 2, "is_polar": false, "nearest_neighbours_Å": {"Al–Se": 2.46, "Cu–Se": 2.46}, "neighbours": {"Cu": "4 Se at 2.46 Å and 4 Al at 2.74 Å [CuSe₄ tetrahedron, angles 104 to 112°]", "Al": "4 Se at 2.46 Å and 4 Cu at 2.74 Å [AlSe₄ tetrahedron, angles 104 to 112°]", "Se": "2 Cu at 2.46 Å and 2 Al at 2.46 Å"}, "shortest_distances_of_other_pairs_Å": {"Cu–Cu": 3.87, "Al–Al": 3.87}, "lowest_mixture_of_other_formulas": [{"formula": "CuAl3Se5", "space_group": "P1", "share_of_atoms": 0.562, "formation_energy_eV_per_atom": -0.878, "structure_is_by_analogy": true}, {"formula": "Cu2AlSe3", "space_group": "Cc", "share_of_atoms": 0.375, "formation_energy_eV_per_atom": -0.556, "structure_is_from": "OQMD"}, {"formula": "Cu", "share_of_atoms": 0.062}], "energy_above_that_mixture_meV_per_atom": 65}, "measured": ["Measured on CuAlSe2 (chalcopyrite, I-42d): band gap 2.65 eV (110 K).", "Measured on CuAlSe2 (I-42d): band gap 2.67 eV (295 K).", "Measured on CuAlSe2 (I-42d): band gap 2.65 eV.", "Measured on AlCuSe2 (I-42d): band gap 2.74 eV (single crystal, 77 K, photoreflectance A exciton).", "Measured on CuAlSe2 (chalcopyrite, I-42d): band gap 2.67 eV.", "Measured on CuAlSe2 (chalcopyrite, I-42d): band gap 2.65 eV (110 K, direct).", "Measured on CuAlSe2 (chalcopyrite, I-42d): density 4.7 g/cm³.", "Measured on AlCuSe2 (I-42d): volume 21.54 Å³/atom (diffraction)."], "notes_on_the_results": {"notes": ["Through its 4 Se, Cu shares edges with 4 Al, and corners with 4 Cu (Cu–Se–Cu 104°). Through its 4 Se, Al shares edges with 4 Cu, and corners with 4 Al (Al–Se–Al 104°).", "The strongest bonds, judged by their lengths, form layers, and the shortest contact between those is Se–Se at 3.81 Å.", "The crystal lies 100 meV per atom above another structure of this formula, a measured one (COD 1542202) in space group I-42d. That structure has a formation energy of −0.737 eV per atom and 21.4 Å³ per atom, and is listed with 8 atoms in its primitive cell. On its own mesh of k-points, that structure's gap is 1.5 eV in r²SCAN+rVV10.", "No moments survive from a start with parallel spins.", "The band gap is direct, at Γ."]}, "run_times": {"relaxation_and_ground_state": ["The learned potential PET-MAD, first guess at the structure, which DFT may not use (4 atoms): 14 s on 4 vCPUs (AMD EPYC).", "r²SCAN+rVV10 single point (4 atoms, 100 k-points, spin-polarised): 9 s on 4 vCPUs (AMD EPYC).", "r²SCAN+rVV10 relaxation, 3 runs (4 atoms): from 10 s (100 k-points, 2 steps) to 17 s (490 k-points, 3 steps) on 4 vCPUs (AMD EPYC), summing to 40 s.", "r²SCAN+rVV10 single point with band energies, 2 runs (4 atoms, 100 k-points): 7 s (bands at 3 k-points) and 10 s (bands at 88 k-points) on 4 vCPUs (AMD EPYC).", "Together these used 5.3 vCPU-minutes."]}}